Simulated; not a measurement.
{"material": "amorphous Hf₄₀Ta₃₀Zr₃₀ oxide", "family": "optical oxide films and glasses", "design": {"base": "Hf", "second": "Ta", "second_percent": 30, "third": "Zr", "third_percent": 30, "fourth": null, "fourth_percent": 0}, "nominal_atomic_percent": {"Hf": 12.7, "O": 68.25, "Ta": 9.52, "Zr": 9.52}, "method": "One cell of this glass, which learned potentials quenched from the melt and DFT then relaxed. One cell's values scatter about the glass's. Springs kept the hot anions from pairing. So fast a quench leaves more disorder than a real glass has, and the composition may really crystallise or unmix. VASP then calculated the cells in r²SCAN+rVV10 at one k-point, without spin. A cell counts as relaxed if no force is over 0.15 eV/Å. A learned potential proposes how the ions follow a strain or a field, and directions in which it slides are pinned. That can leave one cell's modulus a fifth too high. The moduli are Voigt's averages, an upper bound. Neighbours are counted within 1.32 times the cation's usual distance to its three nearest anions, and their means are over the cations. The mean bond length averages each kind of bond's median. The formation energy is from the elements' crystals and molecules, whose runs had their own cutoff and k-meshes, with no correction. The electrons' responses are plain r²SCAN's. The spectrum is of independent electrons on a finer mesh, with the empty bands raised by HSE06's shift. Tauc's line is fitted where α is 30,000 to 200,000 per cm, and no gap is given where it ends well below the cells' lowest transitions. The index is at 633 nm, from ε∞ in a finite field, with that spectrum's dispersion.", "check_against_measurements": {"summary": "Against measurements on dense films and bulk glasses of oxides and oxynitrides, this method's mean error, and its root-mean-square error in a change, were: density 1% low and 5% (45 cases); Young's modulus 18% low and 21% (29 cases); index 1% high and 3% (34 cases); dielectric constant κ 3% low and 37% (76 cases); Tauc gap 13% low and 23% (31 cases, and 1 with no value). Over amorphous materials of all sorts, they were 1% high and 2% for 50 bond lengths, and 1% high and 13% for 53 coordination numbers. No formation energy or thermal conductivity was compared.", "properties": {"density": {"bar": "met", "least_change_taken_as_resolved": "12%"}, "Young's modulus": {"bar": "missed, with an error in a change of 21% (23% among films), against a bar of 11% and 64% for predicting no change", "least_change_taken_as_resolved": "26%"}, "refractive index": {"bar": "missed, with an error in a change of 4.1% among films, against a bar of 3.5% and 19% for predicting no change", "least_change_taken_as_resolved": "7%"}, "dielectric constant κ": {"bar": "missed, with an error in a change of 37% (45% among films), against a bar of 15% and 90% for predicting no change", "least_change_taken_as_resolved": "57%"}, "Tauc gap": {"bar": "missed, with an error in a change of 23%, against a bar of 9% and 39% for predicting no change", "least_change_taken_as_resolved": "26%"}, "mean bond length": {"bar": "missed, with an error in a change of 2.7% among films, against a bar of 2% and 22% for predicting no change", "least_change_taken_as_resolved": "4%"}, "mean coordination number": {"bar": "missed, with an error in a change of 13% (15% among films), against a bar of 10% and 69% for predicting no change", "least_change_taken_as_resolved": "17%"}}}, "known_limit": "In the comparison with measurements, five of nine films with much La or Zr had a calculated κ of 1.6 to 1.8 times the measured one, though two of LaLuO₃ had a third too little. So a rise in κ that comes from adding either may not be real.", "atoms_in_the_cell": {"Hf": 13, "O": 71, "Ta": 10, "Zr": 10}, "density_g_per_cm3": 7.651, "youngs_modulus_gpa": 121.206, "mean_coordination": 6.364, "mean_bond_length_angstrom": 2.085, "formation_energy_ev_per_atom": -3.461, "static_dielectric_constant": 20.496, "refractive_index": 2.115, "tauc_gap_ev": 4.998, "bulk_modulus_gpa": 93.672, "shear_modulus_gpa": 47.186, "electronic_dielectric_constant": 4.317, "hse06_gap_between_levels_at_gamma_ev": 4.839, "failures": [], "structure_from_the_learned_potential": {"cubic_cell_side_angstrom": 11.079, "positions_angstrom": {"Hf": [[0.288, 5.671, 3.345], [7.578, 7.775, 10.202], [7.37, 10.202, 2.275], [6.979, 5.627, 6.042], [3.245, 1.112, 8.557], [3.614, 1.149, 5.219], [1.773, 8.913, 3.771], [6.147, 2.267, 7.159], [10.739, 5.718, 6.657], [8.721, 4.646, 9.038], [9.167, 1.34, 7.418], [5.663, 5.052, 1.203], [5.696, 2.497, 3.278]], "O": [[10.569, 2.104, 6.217], [2.939, 0.047, 10.319], [10.592, 4.424, 8.394], [9.276, 4.014, 10.92], [2.299, 5.262, 4.221], [8.72, 5.383, 6.994], [1.384, 7.32, 2.485], [6.953, 0.824, 3.542], [3.478, 8.304, 6.53], [7.225, 0.394, 7.784], [8.139, 7.209, 4.941], [9.22, 9.336, 9.869], [10.789, 9.321, 3.454], [9.371, 6.755, 9.83], [5.441, 0.622, 5.915], [7.554, 5.276, 1.538], [0.875, 3.43, 10.432], [10.458, 1.586, 0.853], [5.294, 1.544, 9.063], [8.118, 9.783, 4.124], [8.055, 0.791, 10.47], [7.719, 1.838, 5.836], [4.027, 10.199, 8.164], [2.158, 2.594, 4.882], [1.955, 10.417, 2.459], [5.329, 0.618, 0.25], [7.427, 8.136, 2.218], [10.621, 4.498, 4.952], [9.077, 10.586, 6.226], [5.743, 6.574, 2.867], [1.323, 9.367, 8.409], [5.103, 4.327, 10.432], [4.172, 7.794, 9.117], [2.965, 10.318, 4.917], [4.195, 1.206, 3.233], [0.858, 6.493, 8.259], [3.562, 5.046, 7.915], [5.923, 2.949, 1.244], [0.344, 10.396, 0.228], [6.61, 8.937, 8.823], [9.11, 10.568, 1.431], [3.296, 2.019, 0.995], [3.108, 2.808, 9.549], [0.023, 6.969, 4.953], [10.372, 0.744, 8.914], [3.631, 7.941, 3.562], [1.244, 7.93, 10.611], [3.549, 8.989, 0.684], [6.304, 9.386, 6.066], [4.955, 2.975, 5.035], [9.975, 7.832, 7.134], [0.66, 5.337, 1.122], [4.603, 4.325, 2.811], [5.847, 6.919, 0.06], [0.788, 9.232, 5.678], [6.739, 9.435, 0.238], [7.274, 4.857, 4.225], [9.657, 6.374, 2.696], [3.896, 2.375, 7.04], [3.725, 6.331, 1.484], [2.685, 5.67, 10.28], [6.07, 4.264, 7.229], [4.71, 5.686, 5.284], [7.078, 5.96, 9.253], [5.787, 6.894, 7.235], [8.073, 2.849, 8.306], [10.934, 1.176, 3.679], [0.078, 3.612, 2.746], [2.165, 0.571, 6.927], [5.278, 10.023, 2.374], [1.461, 4.395, 6.761]], "Ta": [[2.226, 9.72, 6.713], [9.836, 11.055, 10.535], [0.281, 2.704, 4.65], [3.918, 6.04, 3.632], [10.78, 3.437, 0.727], [1.949, 6.598, 0.688], [7.292, 11.01, 5.437], [7.847, 6.389, 3.085], [5.221, 8.66, 7.382], [4.61, 2.437, 10.871]], "Zr": [[9.706, 8.668, 5.207], [3.696, 0.012, 1.459], [3.385, 4.217, 6.082], [10.987, 10.915, 2.196], [2.828, 9.16, 9.867], [1.622, 4.584, 8.866], [4.978, 5.892, 9.052], [6.559, 10.939, 9.746], [10.749, 7.976, 8.983], [5.197, 8.15, 1.608]]}}, "structure_relaxed_by_dft": {"cubic_cell_side_angstrom": 11.027, "positions_angstrom": {"Hf": [[0.278, 5.639, 3.317], [7.532, 7.728, 10.175], [7.369, 10.153, 2.263], [6.896, 5.561, 5.97], [3.199, 1.125, 8.503], [3.644, 1.152, 5.152], [1.783, 8.878, 3.764], [6.115, 2.255, 7.148], [10.641, 5.666, 6.62], [8.642, 4.628, 9.004], [9.128, 1.347, 7.395], [5.602, 5.036, 1.186], [5.845, 2.621, 3.331]], "O": [[10.533, 2.112, 6.221], [2.938, 0.097, 10.272], [10.511, 4.39, 8.352], [9.207, 3.965, 10.871], [2.261, 5.24, 4.224], [8.629, 5.326, 6.958], [1.411, 7.269, 2.493], [6.993, 0.834, 3.522], [3.467, 8.254, 6.454], [7.206, 0.372, 7.752], [8.044, 7.084, 4.902], [9.169, 9.298, 9.8], [10.763, 9.272, 3.431], [9.32, 6.706, 9.795], [5.436, 0.619, 5.901], [7.509, 5.236, 1.491], [0.857, 3.394, 10.366], [10.419, 1.555, 0.849], [5.257, 1.519, 9.026], [8.093, 9.693, 4.109], [8.037, 0.799, 10.457], [7.691, 1.848, 5.815], [3.969, 10.16, 8.097], [2.194, 2.582, 4.831], [1.969, 10.391, 2.458], [5.314, 0.623, 0.275], [7.413, 8.074, 2.184], [10.512, 4.476, 4.904], [9.061, 10.55, 6.201], [5.717, 6.534, 2.858], [1.297, 9.32, 8.366], [5.077, 4.301, 10.369], [4.114, 7.783, 9.063], [2.963, 10.277, 4.878], [4.302, 1.264, 3.217], [0.831, 6.447, 8.205], [3.505, 5.047, 7.856], [5.886, 2.944, 1.264], [0.389, 10.332, 0.208], [6.561, 8.889, 8.798], [9.113, 10.474, 1.416], [3.258, 2.041, 1.011], [3.095, 2.826, 9.492], [11.026, 6.922, 4.926], [10.365, 0.757, 8.867], [3.654, 7.941, 3.509], [1.212, 7.896, 10.561], [3.532, 8.96, 0.7], [6.284, 9.331, 6.022], [4.976, 2.98, 5.049], [9.888, 7.776, 7.088], [0.635, 5.309, 1.103], [4.57, 4.308, 2.822], [5.785, 6.898, 0.058], [0.78, 9.174, 5.654], [6.71, 9.398, 0.258], [7.17, 4.691, 4.144], [9.609, 6.375, 2.666], [3.881, 2.36, 6.996], [3.704, 6.275, 1.481], [2.671, 5.64, 10.226], [5.99, 4.252, 7.224], [4.694, 5.664, 5.239], [7.026, 5.939, 9.221], [5.763, 6.852, 7.2], [7.995, 2.825, 8.283], [10.882, 1.171, 3.701], [0.092, 3.585, 2.735], [2.133, 0.587, 6.871], [5.293, 9.988, 2.411], [1.416, 4.32, 6.698]], "Ta": [[2.225, 9.688, 6.686], [9.821, 11.0, 10.48], [0.305, 2.707, 4.655], [3.863, 6.022, 3.596], [10.722, 3.417, 0.726], [1.932, 6.568, 0.675], [7.277, 10.954, 5.41], [7.794, 6.331, 3.044], [5.187, 8.62, 7.341], [4.575, 2.426, 10.822]], "Zr": [[9.674, 8.616, 5.176], [3.727, 0.069, 1.537], [3.382, 4.191, 6.044], [10.965, 10.883, 2.189], [2.791, 9.165, 9.849], [1.595, 4.541, 8.802], [4.92, 5.876, 9.005], [6.546, 10.886, 9.719], [10.69, 7.931, 8.936], [5.165, 8.129, 1.63]]}}, "run_times": ["melt and quench on the learned potential PET-MAD-S 1.6 (with VASP's single points, to correct its pressure), 6 runs (97 to 104 atoms): 7,730 to 11,107 s each on 4 vCPUs (AMD EPYC).", "r²SCAN+rVV10 relaxation in VASP, 6 runs (97 to 104 atoms): 502 to 1,584 s each on 16 vCPUs (AMD EPYC, Intel Xeon).", "r²SCAN response to a field in VASP, 4 runs (101 to 104 atoms): 1,730 to 3,017 s each on 16 vCPUs (AMD EPYC, Intel Xeon).", "r²SCAN+rVV10 force constants in VASP, 4 runs (101 to 104 atoms): 841 to 1,089 s each on 16 vCPUs (AMD EPYC).", "r²SCAN+rVV10 elastic constants in VASP, 6 runs (97 to 104 atoms): 1,134 to 2,116 s each on 16 vCPUs (AMD EPYC).", "HSE06 levels in VASP, 4 runs (101 to 104 atoms): 300 to 462 s each on 16 vCPUs (AMD EPYC).", "r²SCAN optical spectrum in VASP, 4 runs (101 to 104 atoms): 857 to 1,248 s each on 16 vCPUs (AMD EPYC)."]}